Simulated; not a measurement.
{"material": "amorphous Si₉₁Ba₉ oxide", "nominal_atomic_percent": {"Ba": 3.09, "O": 65.64, "Si": 31.27}, "how_its_cells_were_made": "The learned potential PET-MAD-S 1.6 cooled 6 melts of about 99 atoms (starting temperature 4200 to 4500 K) at 93 to 99 K/ps, with its pressure corrected to DFT's, to 45% of their starting temperature, and then to 300 K in a few ps. VASP, in r²SCAN+rVV10 without spin, then relaxed each glass's atoms and volume at 0 K. Springs kept the hot anions from pairing. So fast a quench leaves more disorder than a real glass has, and the composition may really crystallise or unmix.", "cell": "Number 3 of 6. One cell's values scatter about the glass's.", "atoms_in_the_cell": {"Ba": 3, "O": 65, "Si": 31}, "structure": {"method": "A learned potential's quench, last relaxed in r²SCAN+rVV10 by our DFT code.", "cubic_cell_side_angstrom": 11.415, "positions_angstrom": {"Ba": [[3.63, 7.92, 9.1], [5.86, 10.92, 7.22], [0.92, 10.28, 11.36]], "O": [[2.84, 0.04, 4.22], [3.73, 11.32, 11.4], [1.16, 11.03, 2.14], [6.55, 7.83, 3.81], [2.56, 0.99, 6.86], [9.46, 2.14, 7.15], [4.32, 8.19, 2.46], [10.42, 6.19, 6.66], [2.72, 8.39, 0.23], [6.29, 2.55, 3.02], [8.58, 4.39, 6.28], [5.77, 1.48, 0.65], [11.07, 5.83, 9.24], [1.47, 5.85, 4.7], [2.94, 3.28, 8.19], [7.91, 6.95, 6.97], [3.38, 6.03, 1.23], [10.38, 9.05, 6.22], [6.13, 5.48, 4.94], [5.39, 6.28, 7.36], [3.34, 9.88, 7.57], [4.87, 0.77, 9.1], [6.06, 8.55, 8.33], [6.12, 10.32, 0.36], [1.51, 5.66, 7.31], [7.45, 2.17, 5.41], [8.29, 5.85, 0.23], [4.72, 11.28, 2.39], [8.48, 10.59, 10.51], [0.76, 10.54, 7.46], [7.04, 5.6, 2.52], [11.06, 7.68, 4.04], [7.43, 3.5, 0.9], [4.9, 3.93, 1.16], [5.66, 6.31, 11.41], [0.29, 5.62, 2.43], [1.86, 7.63, 2.68], [10.23, 3.36, 9.41], [8.44, 10.17, 1.61], [10.16, 0.74, 9.29], [0.57, 7.94, 7.99], [3.67, 5.0, 5.9], [3.83, 4.82, 10.29], [9.58, 9.93, 3.91], [0.48, 1.13, 4.22], [9.77, 0.87, 2.66], [4.32, 7.36, 5.08], [7.49, 0.19, 3.63], [10.22, 9.58, 8.89], [5.27, 0.9, 4.76], [3.16, 2.27, 10.6], [10.84, 4.57, 0.23], [9.87, 2.74, 4.58], [7.53, 8.26, 11.33], [0.76, 9.97, 4.56], [8.22, 11.01, 7.82], [1.66, 3.42, 5.91], [1.35, 4.07, 10.08], [8.62, 6.35, 4.58], [4.91, 9.79, 4.51], [9.35, 4.56, 2.33], [7.21, 6.41, 9.36], [2.25, 0.12, 9.34], [0.54, 2.16, 7.94], [11.36, 2.97, 2.38]], "Si": [[6.67, 1.49, 4.17], [2.84, 3.61, 9.77], [8.83, 10.99, 2.95], [6.06, 2.84, 1.44], [8.04, 4.87, 1.48], [0.82, 6.71, 3.49], [4.99, 8.29, 3.92], [6.68, 7.14, 8.0], [7.16, 6.75, 10.92], [3.06, 7.61, 1.58], [8.86, 2.86, 5.85], [4.37, 11.21, 3.94], [8.89, 5.97, 6.14], [4.89, 6.02, 5.83], [3.62, 0.81, 10.02], [7.12, 6.32, 3.95], [5.09, 0.02, 0.85], [0.13, 6.38, 7.8], [7.65, 9.84, 0.23], [2.06, 4.99, 5.92], [11.21, 4.45, 10.1], [10.88, 4.41, 1.83], [9.15, 10.85, 9.05], [1.31, 11.24, 3.69], [4.46, 5.25, 0.33], [10.79, 9.16, 4.65], [1.94, 2.44, 7.19], [10.72, 1.93, 3.46], [11.16, 9.31, 7.61], [10.43, 2.08, 8.43], [2.29, 11.04, 7.74]]}}, "density": {"method": "The volume that VASP's r²SCAN+rVV10 gave after the learned potential's quench.", "known_error": "It was 4% from the measured density (root mean square) in 45 oxide glasses and dense films.", "g_per_cm3": 2.59}, "thermal_conductivity": {"method": "Calculated by the harmonic theory of Allen and Feldman, in r²SCAN+rVV10 without spin, by our plane-wave PAW DFT code. That relaxed the cell's atoms again at its volume, to 0.003 eV/Å, and found its force constants by perturbation theory, at 500 eV and Γ. They were interpolated to 4×4×4 wavevectors, with the long-ranged forces of the Born charges. A mode's diffusivity sums its couplings to the others by the heat flux, and we gave that sum's delta function a Gaussian's standard deviation of 1.5 meV, which is four spacings of the lower half of the modes. The modes have Bose–Einstein statistics, and the structure is frozen at every temperature. Anharmonicity, the long free paths of sound waves, any electrons' heat and a film's interfaces are left out.", "known_error": "It usually reads low, and it failed its check on films. For about 55 bulk oxide glasses at room temperature, it gave a median 0.8 of the measured value, and 0.65 to 1.1 for eight in ten. About a quarter of those were measured as diffusivities, which we multiplied by our own heat capacities. For 19 oxide and nitride films the median was 0.8 too, but that range was 0.5 to 1.6, and it predicted the changes between one laboratory's films no better than assuming none. In–Zn and In–Ga–Zn oxides read 0.45 to 0.75, and no oxide of Hf or Zr could be checked. Other temperatures are nearly unchecked, and the cold values can be much lower still, as Si₃N₄'s was at 100 K.", "at_300_k_w_per_m_k": 0.923, "along_x_y_and_z_at_300_k_w_per_m_k": [0.853, 1.01, 0.905], "by_temperature_w_per_m_k": {"100 K": 0.463, "150 K": 0.642, "200 K": 0.767, "250 K": 0.856, "300 K": 0.923, "400 K": 1.01, "500 K": 1.07, "600 K": 1.11}}, "dielectric_response": {"method": "Perturbation theory in r²SCAN+rVV10 by our DFT code, on a shifted 2×2×2 mesh, with the ions' part from the harmonic modes at Γ. One soft mode can dominate that part in a cell.", "known_error": "These weren't themselves checked against measurements. In 356 oxide cells both constants were a median 2% above those of a method in VASP, whose static constant erred by about 25% against measured oxides. That one was 1.6 to 1.8 times too high for five of nine films with much La or Zr, and only 0.4 to 0.6 of the four highest measured constants, those of Nb₂O₅, SrTa₂O₆, LaLuO₃ and a bismuth borate.", "electronic_dielectric_constant": 2.27, "static_dielectric_constant": 4.83, "mean_born_charges_e": {"Ba": 2.53, "O": -1.66, "Si": 3.25}}, "run_times": ["r²SCAN+rVV10 relaxation, perturbation theory with a field and Allen–Feldman sums in our DFT code (99 atoms): 419 s on 16 vCPUs (AMD EPYC)."]}